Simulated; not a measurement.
{"formula": "Rb2Au2ZrSe4", "space_group": "C222", "property": "Mössbauer parameters", "of": {"nucleus": "197Au"}, "method": {"name": "r²SCAN+rVV10", "program": "dft", "known_error": "Those of linear gold(I) were 11 to 38% too small, and those of square-planar gold(III) up to 1.9 mm/s off, most of all where the measured one is near zero."}, "notes": ["Spin–orbit coupling is left out, which can move the gradients at and beside Au. In our tests it moved some heavy elements' by next to nothing, and Bi's in Bi₂Se₃ by over half.", "The remaining notes are on the crystal's structure and ground state.", "The gap in r²SCAN+rVV10 is typically 20 to 30% too narrow, by our tests."], "values": {"sites": {"Au1": {"isomer_shift_mm_per_s": null, "quadrupole_splitting_mm_per_s": -0.93, "Vzz_1e21_V_per_m2": -8.52, "asymmetry": 0.39, "Vzz_axis": "along a"}, "Au2": {"isomer_shift_mm_per_s": null, "quadrupole_splitting_mm_per_s": -0.94, "Vzz_1e21_V_per_m2": -8.63, "asymmetry": 0.41, "Vzz_axis": "along c"}}}, "structure": {"cell": {"a": 6.111, "b": 13.779, "c": 6.105}, "sites": [["Rb", "4k", 0.25, 0.25, 0.2643], ["Au", "2a", 0, 0, 0], ["Au", "2c", 0.5, 0, 0.5], ["Zr", "2b", 0, 0.5, 0], ["Se", "8l", 0.2394, 0.3895, 0.7617]], "relaxed_in": "r²SCAN+rVV10", "starting_structure": "a calculated one from the Open Quantum Materials Database"}, "ground_state": {"method": "r²SCAN+rVV10", "program": "dft", "energy_above_hull_meV_per_atom": 46, "magnetic_order": "none"}, "notes_on_the_results": {"notes": ["The parameters are for atoms at rest. Velocities are for the γ ray of 77.3 keV. The splitting has the sign of eQVzz, for the ground level's tabulated quadrupole moment Q of +547 mb (Stone, IAEA, INDC(NDS)-0833, 2021). A site's number counts its element's sites in the structure's order.", "At Au1 the isomer shift comes out as −1.18 mm/s.", "At Au2 the isomer shift comes out as −1.10 mm/s.", "By Löwdin's projections in the DFT code, Au1's d orbitals hold 9.74 electrons, and dxy + dx²−y² − (dxz + dyz)/2 − dz² is +0.04, with z along the axis of Vzz; Au2's d orbitals hold 9.75 electrons, and dxy + dx²−y² − (dxz + dyz)/2 − dz² is +0.04, with z along the axis of Vzz. These counts move charge from anions to cations, so they compare only between sites with like neighbours, and to about 0.03 electron. A positive imbalance makes Vzz more positive, but uneven p orbitals, which aren't counted, often outweigh it.", "The isomer shift is against a source in Pt, from the density at the nucleus by a straight line that is fitted to the measured shifts of 12 sites. It misses those by nearly a fifth of their range, so the shift isn't given as a value."]}, "run_times": {"this_property": ["r²SCAN+rVV10 single point with electric field gradients (9 atoms, 144 k-points): 38 s on 4 vCPUs (Intel Xeon).", "r²SCAN+rVV10 single point (9 atoms, 144 k-points): 78 s on 4 vCPUs (Intel Xeon).", "Together these used 7.7 vCPU-minutes."]}}